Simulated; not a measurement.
{"formula": "InNb3Te3", "space_group": "P2_1/m", "property": "band gap", "method": {"name": "HSE06, without phonons or spin–orbit coupling, but for the values that name the coupling", "program": "dft", "known_error": "In our tests HSE06 closed several narrow gaps, of up to 0.3 eV, and an optical one of 0.75 eV. A zero can also be false where the real crystal has a lower symmetry."}, "notes": ["The calculation keeps the crystal's symmetry, so it could miss a gap that needs orbitals or charges to order, or atoms to pair."], "structure": {"cell": {"a": 9.056, "b": 4.86, "c": 9.152, "beta": 119.1}, "sites": [["In", "2e", 0.1959, 0.25, 0.3546], ["Nb", "2e", 0.3262, 0.25, 0.0558], ["Nb", "2e", 0.4642, 0.25, 0.8497], ["Nb", "2e", 0.7262, 0.25, 0.1617], ["Te", "2e", 0.0986, 0.25, 0.6987], ["Te", "2e", 0.5981, 0.25, 0.3881], ["Te", "2e", 0.8141, 0.25, 0.9066]], "relaxed_in": "r²SCAN+rVV10", "starting_structure": "a calculated one from the Open Quantum Materials Database"}, "values": {"band_gap_eV": 0.0, "band_gap_with_spin_orbit_eV": 0.0}, "ground_state": {"method": "r²SCAN+rVV10", "program": "dft", "energy_above_hull_meV_per_atom": 65, "band_gap_eV": 0.0, "band_gap_with_spin_orbit_eV": 0.0, "magnetic_order": "none"}, "notes_on_the_results": {"notes": ["When HSE06 is made self-consistent with spin–orbit coupling, there is still no gap."]}, "run_times": {"this_property": ["HSE06 single point with band energies (14 atoms, 48 k-points, bands at 14 k-points): 37 s on 16 vCPUs (AMD EPYC).", "HSE06 single point (14 atoms, 48 k-points): 68 s on 16 vCPUs (Intel Xeon).", "r²SCAN+SOC single point with band energies (14 atoms, 105 k-points, with a search for the band edges over many further k-points): 34 s on 16 vCPUs (AMD EPYC).", "HSE06+SOC single point with band energies (14 atoms, 48 k-points, bands at 4 k-points): 20 min on 16 vCPUs (Intel Xeon).", "r²SCAN single point (14 atoms, 32 k-points): 9 s on 4 vCPUs (Intel Xeon).", "r²SCAN single point (14 atoms, 240 k-points): 11 s on 16 vCPUs (AMD EPYC).", "r²SCAN single point with band energies (14 atoms, 120 k-points, bands at 208 k-points): 17 s on 16 vCPUs (AMD EPYC).", "Together these used 6.0 vCPU-hours."]}}